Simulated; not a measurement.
{"formula": "KYGeSe4", "space_group": "P2_1", "property": "refractive index and optical absorption", "method": {"name": "r²SCAN+rVV10 by independent particles, moved to HSE06's gap, without excitons, local fields, phonons or spin–orbit coupling", "program": "dft", "known_error": "In our tests on 54 crystals with direct gaps over 1.2 eV, it missed the refractive index measured below the gap by 3% on average, while Abbe numbers were about a quarter too high, and absorption near the edge was often only half the measured."}, "notes": ["The onsets share the error of HSE06's gap. In our tests on 150 semiconductors to which it gave 1 to 4 eV, HSE06 missed the measured gap by 0.3 eV on average, and was up to about 1 eV too narrow in ionic ones.", "Coordinates of k are in the reciprocal axes of the conventional cell.", "The remaining notes are on the crystal's structure and ground state.", "The gap in r²SCAN+rVV10 is typically 20 to 30% too narrow, by our tests."], "caution": "Some of these results are doubtful; see the notes after them.", "values": {"refractive_index_at_long_wavelengths": 2.4, "electronic_permittivity": 5.74, "refractive_index_at_589_nm": 2.57, "refractive_index_at_589_nm_by_polarisation": {"perpendicular to the ab plane": 2.44, "along b": 2.61, "along a": 2.64}, "birefringence_at_long_wavelengths": 0.145, "birefringence_at_589_nm": 0.2, "abbe_number": null, "onset_of_direct_absorption_at_1_per_μm_eV": 2.72, "onset_above_band_gap_eV": 0.13, "onset_of_direct_absorption_at_10_per_μm_eV": 3.23, "direct_absorption_at_589_nm_per_μm": 0, "efficiency_of_an_ideal_solar_cell_0.5_μm_thick_by_direct_absorption_percent": 8.5}, "structure": {"cell": {"a": 6.722, "b": 6.97, "c": 8.812, "beta": 107.97}, "sites": [["K", "2a", 0.2528, 0, 0.4404], ["Y", "2a", 0.2679, 0.9933, 0.947], ["Ge", "2a", 0.2799, 0.5285, 0.177], ["Se", "2a", 0.0623, 0.5968, 0.9179], ["Se", "2a", 0.077, 0.5323, 0.3475], ["Se", "2a", 0.4631, 0.2707, 0.7745], ["Se", "2a", 0.492, 0.2534, 0.2092]], "relaxed_in": "r²SCAN+rVV10", "starting_structure": "a calculated one from the Open Quantum Materials Database"}, "ground_state": {"method": "r²SCAN+rVV10", "program": "dft", "energy_above_hull_meV_per_atom": 0, "magnetic_order": "none"}, "notes_on_the_results": {"notes": ["Every transition is moved up by 0.54 eV, which makes the least direct gap 2.60 eV, as in HSE06. That is also its band gap, to within 0.02 eV.", "The transition across r²SCAN+rVV10's least direct gap, at a point near k = (0.03, 0, −0.11), is weak: its Kane energy 2|p|²/m is 0.15 eV, as a mean over polarisations. The first transition at that point whose mean Kane energy is 1 eV or more lies 0.50 eV higher.", "Some polarisation reaches 1 per μm at 2.66 eV, and at 3.04 eV all of them do, a spread of 0.38 eV. The first polarisation lies nearly perpendicular to the bc plane and the last nearly perpendicular to the ab plane, 80° apart.", "Up to 10 eV, the mean ε₂, smoothed by 0.1 eV, has a peak of 10 at 6.6 eV.", "The mean index rises by 0.1781 from 656 to 486 nm, for an Abbe number of 8.8, which doesn't count, since the crystal absorbs at or near those wavelengths.", "Sunlight (AM1.5G) offers 5.1 mA/cm² above the band gap of 2.59 eV, of which a film 500 nm thick on a mirror, with no reflection at its front, absorbs 4.0. With only the radiative loss of a perfect absorber with that gap, a film's efficiency would be 8.5%.", "Spin–orbit coupling, which is left out, narrows the band gap by 0.08 eV, and may move the onsets by as much."]}, "run_times": {"this_property": ["HSE06 single point with band energies (14 atoms, 24 k-points, bands at 9 k-points): 60 s on 16 vCPUs (Intel Xeon).", "r²SCAN+rVV10 single point with independent-particle optics (14 atoms, 48 k-points, 24-point k-mesh for the optics, 178 bands, k·p interpolation between the k-points): 3.0 min on 4 vCPUs (Intel Xeon).", "r²SCAN+rVV10 single point with independent-particle optics (14 atoms, 48 k-points, 1 k-point for the optics, 36 empty bands): 2.1 min on 4 vCPUs (Intel Xeon).", "Together these used 36 vCPU-minutes."]}}